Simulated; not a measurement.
{"formula": "Ba6Bi2AsSe", "space_group": "P2_1/c", "property": "magnetic ground state among collinear orders", "method": {"name": "r²SCAN+rVV10", "program": "dft", "known_error": "On metals with no moment on V to Ni or in an f shell in our tests, it told rightly whether a magnet has a net moment or is an antiferromagnet in 4 of 7, gave moments to 7 of 18 that have no magnetic order, and made weak magnets' moments several times too large. Its competing phases and elements may have used any of our builds. Put on one zero, their energies agreed within 0.13 meV per atom in nine of ten, but about one magnetic run in fifty ended in another state."}, "notes": ["The moments are spins alone, and a site's is that within a sphere whose radius is about 0.4 of its atom's shortest bond.", "A label such as Ba1 counts that element's sites, in the structure's order.", "The values with spin–orbit coupling rest on a further run, with no atom moved and the spins started along c. All the others leave it out.", "The polarisation is averaged over about 0.1 eV."], "caution": "Some of these results are doubtful; see the notes after them.", "values": {"magnetic_order": "ferromagnetic", "kind_of_order_is_decided_in_this_method": false, "net_moment_μB_per_formula_unit": 0.97, "magnetisation_T": 0.026, "site_moments_μB": {"Ba1": 0.04}, "spin_polarisation_at_fermi_level_percent": 91, "with_spin_orbit": {"net_spin_moment_μB_per_formula_unit": 0.96}, "without_it_on_the_same_k_points": {"net_spin_moment_μB_per_formula_unit": 0.96}, "list_of_orders": [{"order": "parallel spins", "energy_meV_per_magnetic_atom": 0}, {"order": "no moments", "energy_meV_per_magnetic_atom": 10.9}]}, "structure": {"cell": {"a": 8.017, "b": 9.206, "c": 14.301, "beta": 123.8}, "sites": [["Ba", "4e", 0.1156, 0.0493, 0.2483], ["Ba", "4e", 0.2375, 0.693, 0.0643], ["Ba", "4e", 0.3895, 0.1852, 0.0661], ["Bi", "4e", 0.2947, 0.0981, 0.7482], ["As", "2a", 0, 0, 0], ["Se", "2d", 0.5, 0, 0.5]], "relaxed_in": "r²SCAN+rVV10", "starting_structure": "a calculated one from the Alexandria database"}, "ground_state": {"method": "r²SCAN+rVV10", "program": "dft", "energy_above_hull_meV_per_atom": 79}, "notes_on_the_results": {"notes": ["By their coarse meshes of k-points, the list's energies can be several meV off.", "The magnetic order is undecided, since a rougher run with opposed spins, which are slight within the atomic spheres, ended near or below parallel spins and wasn't followed up. The values are for the lowest of the other states. DFT often gives a metal weak moments that the real one lacks, so this one's may not be real.", "No state is clearly lower than this one, of those found from eight collinear starts. The list's distances and energies, per Ba, are from rougher runs with fewer k-points, on the structure relaxed from parallel spins. With the two compared states relaxed and with the full k-points, the best other state lies 10.3 meV per Ba higher. Most of the moment lies outside the spheres of the atoms that count as magnetic, so these energies aren't couplings between those atoms' spins. One rougher run, whose opposed spins are slight within the atomic spheres, ended 3.8 meV per Ba above parallel spins, and isn't counted among the other states. So parallel spins may lead by less or not at all.", "It isn't a half-metal: the minority spin has a gap of 1.05 eV, but the Fermi level lies 0.25 eV above it."]}}